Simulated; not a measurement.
{"formula": "SrAgPaS4", "space_group": "Imma", "property": "Bader charges", "method": {"name": "r²SCAN+rVV10, with Bader's analysis of the density", "program": "our DFT code", "known_error": "In our tests on over 100 crystals, our DFT code's and VASP's mean charges of an element differed by 0.01 e in the median, and by about 0.3 e at most, in perchlorates, where our DFT code's match a calculation with all the electrons."}, "notes": ["A Bader charge is not an oxidation state: in a salt it's usually smaller, and in an alloy it also counts how the atoms share the space.", "Our own script averages the atoms' charges, and gives any maximum of the density on a bond between two like atoms of a non-metal or metalloid to those atoms.", "The values leave out spin–orbit coupling.", "The remaining notes are on the crystal's structure and ground state.", "Few compounds of Pa have been made, so a missing competing phase is likelier than usual.", "r²SCAN+rVV10 puts Cu's and Ag's filled d levels too high, so such a compound's gap is typically 0.6 to 1.1 eV too narrow, and can close.", "With spin–orbit coupling a gap in r²SCAN+rVV10 is usually too narrow, so it needn't be nearer the real one than the gap without."], "structure": {"cell": {"a": 8.576, "b": 9.131, "c": 8.717}, "sites": [["Ag", "4a", 0, 0, 0], ["Sr", "4e", 0, 0.25, 0.6685], ["Pa", "4c", 0.25, 0.25, 0.25], ["S", "8h", 0, 0.071, 0.2969], ["S", "8i", 0.195, 0.25, 0.9615]], "relaxed_in": "r²SCAN+rVV10", "starting_structure": "a calculated one from the Alexandria database"}, "values": {"mean_charges_e": {"Ag": 0.46, "Sr": 1.54, "Pa": 2.35, "S": -1.09}, "mean_basin_volumes_Å3": {"Ag": 19.5, "Sr": 18.1, "Pa": 19.2, "S": 28.4}}, "ground_state": {"method": "r²SCAN+rVV10", "program": "our DFT code", "energy_above_hull_meV_per_atom": 27, "magnetic_order": "none"}, "run_times": {"this_property": ["Our DFT code, r²SCAN+rVV10 single point with Bader charges (14 atoms, 108 k-points): 47 s on 4 vCPUs (Intel Xeon)."]}}